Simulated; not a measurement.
{"formula": "Ta2VF12", "space_group": "P-1", "property": "band gap", "method": {"name": "HSE06, without phonons or spin–orbit coupling, but for the values that name the coupling", "program": "dft", "known_error": "In our tests on 44 magnetic insulators of 3d metals, HSE06 missed the measured gap, mostly an edge of absorption, by 0.7 eV on average, and was usually too wide."}, "notes": ["The least direct gap is taken within one spin.", "Excitations within a partly filled d shell can absorb light far below this gap.", "That is with the moments along c, and is only an estimate, since a magnet's band edges may be other states in the two methods.", "Coordinates of k are in the reciprocal axes of the conventional cell.", "The remaining notes are on the crystal's structure and ground state.", "r²SCAN+U+rVV10 can choose the wrong magnetic order, or give one to a crystal that really has none."], "caution": "The crystal's structure or ground state is in some doubt; see the notes after the results.", "values": {"band_gap_eV": 3.05, "gap_type": "between opposite spins", "valence_top_at": "zone-boundary point k = (0, 0.5, 0.5)", "conduction_bottom_at": "zone-boundary point k = (0.5, 0, 0)", "least_direct_gap_eV": 3.09, "least_direct_gap_at": "zone-boundary point k = (0, 0.5, 0)", "band_gap_with_spin_orbit_eV": 2.95, "sizes_of_the_largest_moments_within_atomic_spheres_μB": {"V": 2.27}}, "structure": {"cell": {"a": 4.986, "b": 5.422, "c": 8.702, "alpha": 74.42, "beta": 90.01, "gamma": 63.45}, "sites": [["Ta", "2i", 0.2603, 0.517, 0.7269], ["V", "1a", 0, 0, 0], ["F", "2i", 0.0293, 0.2628, 0.4528], ["F", "2i", 0.0066, 0.7367, 0.8653], ["F", "2i", 0.0675, 0.2681, 0.8019], ["F", "2i", 0.4597, 0.7391, 0.0691], ["F", "2i", 0.4499, 0.7475, 0.7087], ["F", "2i", 0.5358, 0.2652, 0.6283]], "relaxed_in": "r²SCAN+U+rVV10 (U = 1 eV on V)", "starting_structure": "a guess, made by putting other elements into another crystal's structure, and relaxing or resizing it with learned potentials"}, "ground_state": {"method": "r²SCAN+U+rVV10", "program": "dft", "energy_above_hull_meV_per_atom": 0, "band_gap_eV": 2.05, "band_gap_with_spin_orbit_eV": 1.95, "magnetic_order": "ferromagnetic", "kind_of_order_is_decided_in_this_method": false}, "notes_on_the_results": {"notes": ["The valence top is in the majority spin, and the conduction bottom in the other.", "The gap with spin–orbit coupling is HSE06's, less the 0.10 eV that the coupling takes from the gap in r²SCAN+U+rVV10 on this structure.", "The remaining notes are on the crystal's structure and ground state.", "The crystal's relaxation moved far from the starting structure.", "The magnetic order is undecided, since the lowest states are too close to rank with confidence.", "The gap depends on the order: in r²SCAN+U+rVV10 and on the same k-points, another state, with opposed spins and no net moment, has a gap that is 0.06 eV wider."]}, "run_times": {"this_property": ["HSE06 single point with band energies (15 atoms, 40 k-points, bands at 9 k-points, spin-polarised): 56 s on 16 vCPUs (AMD EPYC)."]}}